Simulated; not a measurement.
{"formula": "Y3Mg3RhCuZn", "space_group": "P-6", "property": "surface energy and work function", "of": {"face": "(1 0 -1 0)", "terminations": ["Zn, with Y at 0.60 Å beneath it as cut", "Mg, with MgCu at 1.55 Å beneath it as cut"]}, "method": {"name": "r²SCAN on a slab", "program": "dft", "known_error": "In our r²SCAN tests, work functions were 0.2 eV too low on average and up to 0.7 (37 faces of 16 crystals), and five elements' mean surface energies within 21% of measurement; compounds' are untested."}, "notes": ["The surface stress is rough: in our test on one face of a metal, it went from 0.8 to 1.9 N/m with the mesh and the thickness.", "The slab's two sides differ, so its energy and stress are their means, and any pair of numbers is in the order of the terminations.", "The slab is bare and stoichiometric. A learned potential (PET-OMat) chose its cut and starting positions, from which r²SCAN relaxed it, with its middle held. A reconstruction may have been missed, and no other thickness was tried."], "values": {"mean_surface_energy_J_per_m2": 1.1, "work_function_eV": [3.57, 3.4], "mean_tensile_surface_stress_averaged_over_directions_N_per_m": 0.7, "outer_atoms_move_out_from_slab_middle_A": [{"Zn": -0.14}, {"Mg": -0.01}]}, "structure": {"cell": {"a": 7.565, "c": 3.919}, "sites": [["Y", "3j", 0.3125, 0.0701, 0], ["Mg", "3k", 0.0887, 0.6617, 0.5], ["Rh", "1b", 0, 0, 0.5], ["Cu", "1c", "1/3", "2/3", 0], ["Zn", "1f", "2/3", "1/3", 0.5]], "relaxed_in": "r²SCAN", "starting_structure": "a calculated one from the Open Quantum Materials Database", "slab": {"atoms": 18, "thickness_A": 13.1, "surface_cell": {"a": 3.92, "b": 7.57, "gamma": 90.0}}}, "ground_state": {"method": "r²SCAN", "program": "dft", "energy_above_hull_meV_per_atom": 0, "magnetic_order": "none"}, "notes_on_the_results": {"notes": ["The cut breaks 20.2 Y–Mg (3.26 to 3.40 Å), 6.7 Mg–Zn (2.90 Å), 6.7 Y–Zn (3.11 Å), 3.4 Mg–Rh (2.95 Å) and 3.4 Y–Cu (3.13 Å) bonds per nm², for the two new faces together.", "Another cut of this face gives 1.1 J/m², as the mean of its two sides."]}, "run_times": {"this_property": ["The learned potential PET-OMat, first guess at the structure, which DFT may not use (9 atoms): 8 s on 4 vCPUs (Intel Xeon).", "The learned potential PET-OMat, screening and relaxations of candidate slabs, 3 runs (at most 112 atoms): from 26 s (1 face) to 5.3 min (12 faces) on 16 vCPUs, summing to 6.8 min.", "r²SCAN relaxation in a fixed cell, 5 runs (cell with vacuum): from 20 s (27 atoms, 25 k-points, 5 steps) to 60 s (18 atoms, 50 k-points, 4 steps) on 16 vCPUs, summing to 3.8 min.", "r²SCAN single point, 9 runs: from 10 s (9 atoms, 1,088 k-points) to 98 s (27 atoms, 70 k-points, cell with vacuum) on 16 vCPUs, summing to 6.8 min.", "Together these used 4.6 vCPU-hours.", "These runs were for 5 cuts of its faces together."]}}